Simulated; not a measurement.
{"formula": "Fr5CuO2Te", "space_group": "P4/mmm", "property": "refractive index and optical absorption", "method": {"name": "r²SCAN+rVV10 by independent particles, moved to HSE06's gap, without excitons, local fields, phonons or spin–orbit coupling", "program": "dft", "known_error": "In our tests on 54 crystals with direct gaps over 1.2 eV, it missed the refractive index measured below the gap by 3% on average, while Abbe numbers were about a quarter too high, and absorption near the edge was often only half the measured."}, "notes": ["The onsets share the error of HSE06's gap. In our tests on 80 compounds of Cu or Ag, HSE06 missed the measured gap by 0.35 eV on average, and was usually too narrow.", "The remaining notes are on the crystal's structure and ground state.", "Nearly all the compounds of Fr from which the hull is built are copies of like elements' compounds, so a missing competing phase is likelier than usual.", "r²SCAN+rVV10 puts Cu's and Ag's filled d levels too high, so such a compound's gap is typically 0.6 to 1.1 eV too narrow, and can close."], "caution": "Some of these results are doubtful; see the notes after them.", "structure": {"cell": {"a": 6.039, "c": 9.607}, "sites": [["Fr", "1a", 0, 0, 0], ["Fr", "4i", 0, 0.5, 0.2762], ["Cu", "1b", 0, 0, 0.5], ["O", "2g", 0, 0, 0.3142], ["Te", "1c", 0.5, 0.5, 0]], "relaxed_in": "r²SCAN+rVV10", "starting_structure": "a guess, made by putting other elements into another crystal's structure, with its cell estimated from like compounds, by learned potentials and a fit to DFT's volumes"}, "values": {"refractive_index_at_long_wavelengths": 1.95, "electronic_permittivity": 3.81, "refractive_index_at_589_nm": 2.05, "refractive_index_at_589_nm_by_polarisation": {"across c": 2.04, "along c": 2.08}, "birefringence_at_long_wavelengths": 0.022, "birefringence_at_589_nm": 0.04, "abbe_number": null, "onset_of_direct_absorption_at_1_per_μm_eV": 3.1, "onset_above_band_gap_eV": 1.61, "onset_of_direct_absorption_at_10_per_μm_eV": 3.58, "direct_absorption_at_589_nm_per_μm": 0.053, "efficiency_of_an_ideal_solar_cell_0.5_μm_thick_by_direct_absorption_percent": 4.0}, "ground_state": {"method": "r²SCAN+rVV10", "program": "dft", "energy_above_hull_meV_per_atom": 0, "magnetic_order": "none"}, "notes_on_the_results": {"notes": ["Every transition is moved up by 1.09 eV, which makes the least direct gap 1.50 eV, as in HSE06. That is also its band gap, to within 0.02 eV.", "The transition across r²SCAN+rVV10's least direct gap, at Γ, is forbidden or nearly so: its Kane energy 2|p|²/m is under 0.01 eV. The first transition at that point whose mean Kane energy is 1 eV or more lies 1.67 eV higher.", "Direct absorption that is under 1 per μm, but can still matter in a thick piece, begins at the least direct gap of 1.50 eV.", "The polarisations' onsets lie close together: their spread, from where one reaches 1 per μm to where all do, is 0.06 eV.", "Up to 9 eV, the mean ε₂, smoothed by 0.1 eV, has peaks of 3.6 at 3.9 eV, 4.7 at 5.1 eV and 3.2 at 6.3 eV.", "Light of 589 nm lies above the direct gap, so the index there is the real part of a complex one, which we haven't tested and which can change fast with the wavelength. The mean index rises by 0.0811 from 656 to 486 nm, for an Abbe number of 13.0, which doesn't count, since the crystal absorbs at or near those wavelengths.", "Sunlight (AM1.5G) offers 29.4 mA/cm² above the band gap of 1.49 eV, of which a film 500 nm thick on a mirror, with no reflection at its front, absorbs 3.9. With only the radiative loss of a perfect absorber with that gap, a film's efficiency would be 4.0%. That is as uncertain as the absorption near the edge.", "The shift exceeds the gap that it corrects, so the strength of the absorption near the edge is uncertain. If p, d or f levels of Te form a band edge, spin–orbit coupling mixes them, which can brighten a weak or forbidden transition, though not one that parity forbids."]}, "run_times": {"this_property": ["HSE06 single point with band energies (9 atoms, 75 k-points, bands at 4 k-points): 37 s on 32 vCPUs (Intel Xeon).", "r²SCAN+rVV10 single point with independent-particle optics, 2 runs (9 atoms, 96 k-points): 3.7 min (1 k-point for the optics, 13 empty bands) and 26 min (59 empty bands, k·p interpolation between the k-points) on 4 vCPUs (Intel Xeon).", "Together these used 2.3 vCPU-hours."]}}